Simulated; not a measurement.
{"formula": "Ca5Ge3F", "space_group": "I4/mcm", "property": "relaxed structure and formation energy", "method": {"name": "r²SCAN", "program": "dft", "known_error": "On alloys and other crystals with few anions or none in our tests, it missed measured formation enthalpies by 0.05 eV per atom and volumes by 1.5% on average. Its competing phases and elements may have used any of our builds. Put on one zero, their energies agreed within 0.13 meV per atom in nine of ten, but about one magnetic run in fifty ended in another state."}, "notes": ["A learned potential took the relaxation's first steps, and DFT finished it. No distortion of lower symmetry was looked for, except any that an order of spins or orbitals brings, so the crystal may be unstable against one.", "The hull is built from a list of measured and predicted phases of these elements, in the same method. Most of those were relaxed by a learned potential and then loosely by DFT, which in a few left the potential's cell as it was.", "The states at the Fermi level are averaged over about 0.1 eV.", "A label such as Ca1 counts that element's sites, in the structure's order.", "The formation energy is relative to fcc Ca, diamond Ge and F₂ molecules.", "Our list of phases has no other structure of this formula, so none was compared."], "caution": "Some of these results are doubtful; see the notes after them.", "values": {"formation_energy_eV_per_atom": -1.326, "energy_above_hull_meV_per_atom": 0, "cohesive_energy_eV_per_atom": 3.87, "band_gap_eV": 0.0, "states_at_fermi_level_per_eV_per_atom": 0.41, "unenhanced_sommerfeld_coefficient_mJ_per_K2_per_mol_of_atoms": 0.98, "density_g_per_cm3": 3.36, "volume_Å3_per_atom": 24.03, "magnetic_order": "ferromagnetic", "kind_of_order_is_decided_in_this_method": true, "net_moment_μB_per_formula_unit": 0.89, "dimensions_of_bonding": 3, "is_polar": false, "nearest_neighbours_Å": {"Ca–F": 2.32, "Ge–Ge": 2.54, "Ca–Ge": 3.08}, "neighbours": {"Ca1": "6 Ge (4 at 3.08 and 2 at 3.65 Å) and 8 Ca at 3.61 Å", "Ca2": "1 F at 2.32 Å, 5 Ge (2 at 3.10, 2 at 3.22 and 1 at 3.23 Å) and 4 Ca (1 at 3.46, 1 at 3.60 and 2 at 3.61 Å)", "Ge1": "10 Ca (8 at 3.22 and 2 at 3.65 Å)", "Ge2": "1 Ge at 2.54 Å and 8 Ca (2 at 3.08, 4 at 3.10 and 2 at 3.23 Å)", "F": "4 Ca at 2.32 Å [FCa₄ tetrahedron, angles 102 to 113°]"}, "lowest_mixture_of_other_formulas": [{"formula": "Ca10Ge6F", "space_group": "I-42m", "share_of_atoms": 0.809, "formation_energy_eV_per_atom": -1.044, "structure_is_from": "the Materials Project"}, {"formula": "CaF2", "space_group": "Fm-3m", "share_of_atoms": 0.095, "formation_energy_eV_per_atom": -4.245, "structure_is_from": "the Materials Project"}, {"formula": "CaGe", "space_group": "Cmcm", "share_of_atoms": 0.095, "formation_energy_eV_per_atom": -0.757, "structure_is_from": "the Materials Project"}], "energy_above_that_mixture_meV_per_atom": -5}, "structure": {"cell": {"a": 7.692, "c": 14.617}, "sites": [["Ca", "4c", 0, 0, 0], ["Ca", "16l", 0.1652, 0.6652, 0.1498], ["Ge", "4a", 0, 0, 0.25], ["Ge", "8h", 0.3833, 0.8833, 0], ["F", "4b", 0, 0.5, 0.25]], "relaxed_in": "r²SCAN", "before_relaxation": {"source": "a calculated one from the Alexandria database", "space_group": "I4/mcm", "cell": {"a": 7.766, "c": 14.627}, "sites": [["Ca", "4c", 0, 0, 0], ["Ca", "16l", 0.1655, 0.6655, 0.149], ["Ge", "4a", 0, 0, 0.25], ["Ge", "8h", 0.382, 0.882, 0], ["F", "4b", 0, 0.5, 0.25]]}}, "notes_on_the_results": {"notes": ["The relaxed crystal is itself among the listed phases, one from Alexandria.", "DFT often gives a metal weak moments that the real one lacks, so this one's may not be real."]}, "run_times": {"relaxation_and_ground_state": ["The learned potential PET-MAD, first guess at the structure, which DFT may not use (18 atoms): 20 s on 4 vCPUs (AMD EPYC).", "r²SCAN single point, 9 runs (18 atoms): from 13 s (75 k-points, light settings) to 57 s (75 k-points, spin-polarised, light settings) on 4 vCPUs, summing to 4.8 min.", "r²SCAN single point, 4 runs (spin-polarised): from 14 s (18 atoms, 128 k-points, light settings) to 44 s (36 atoms, 64 k-points, light settings) on 16 vCPUs (AMD EPYC), summing to 1.9 min.", "r²SCAN relaxation, 2 runs (18 atoms, 5 steps): 21 s (200 k-points) and 26 s (5×5×5 k-mesh, spin-polarised) on 16 vCPUs (AMD EPYC).", "r²SCAN relaxation (18 atoms, 5×5×5 k-mesh, 5 steps): 48 s on 4 vCPUs (Intel Xeon Platinum 8375C).", "r²SCAN single point with band energies, 3 runs (18 atoms, 200 k-points, spin-polarised): from 29 s (bands at 34 k-points) to 37 s (bands at 70 k-points) on 16 vCPUs (AMD EPYC), summing to 1.7 min.", "r²SCAN single point with band energies (18 atoms, 200 k-points, bands at 15 k-points, spin-polarised): 53 s on 4 vCPUs (Intel Xeon 6975P-C).", "Together these used 96 vCPU-minutes."]}}